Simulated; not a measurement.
{"formula": "SrSi7P10", "space_group": "P1", "property": "point defect", "of": {"defect": "interstitial Si"}, "method": {"name": "HSE06 supercell at one k-point, with the atoms held where r²SCAN left them after a search in PBEsol, and corrected for its size", "program": "VASP 6.6.1, with our DFT code for the band gap and the permittivities, and pydefect 0.10.1 for the correction", "known_error": "This sort of defect wasn't checked systematically, but donors' levels deeper than 0.1 eV were 0.3 eV from measured ones on average, and anion vacancies' 0.5 eV."}, "notes": ["Charges from +4 to 0 were calculated, in a supercell of 54 atoms whose images lie 9.5 Å apart. There, at one mean-value k-point, away from Γ, VASP relaxed 19 defect structures with PBEsol, and then, with r²SCAN, the best at each charge that the defect held. A relaxation stops, often at its first step in the second functional, once it is predicted to gain under 4 meV more in the first or 8 meV in the second, and that gain is counted. One that runs out of steps may have up to 50 meV left. The size correction (after Kumagai and Oba) uses a static permittivity of 14.8 to 19.0 by axis.", "Only its likeliest places were calculated, so a lower one may have been missed. Only the nearest neighbours are listed, so longer bonds may be left out.", "A shallow level's depth isn't the hybrid's own, since the model takes its mass and permittivity from the study in r²SCAN."], "caution": "Some of these results are doubtful; see the notes after them.", "structure": {"cell": {"a": 6.185, "b": 8.095, "c": 8.193, "alpha": 106.77, "beta": 99.14, "gamma": 105.19}, "sites": [["Sr", "1a", -0.0001, 0.0031, 0.0009], ["Si", "1a", 0.0431, 0.8233, 0.4481], ["Si", "1a", 0.2342, 0.5837, 0.0865], ["Si", "1a", 0.4197, 0.2963, 0.7406], ["Si", "1a", 0.4875, 0.6384, 0.5226], ["Si", "1a", 0.5702, 0.0096, 0.363], ["Si", "1a", 0.6662, 0.3803, 0.1713], ["Si", "1a", 0.9501, 0.4617, 0.6196], ["P", "1a", 0.1027, 0.3513, 0.8182], ["P", "1a", 0.2136, 0.7252, 0.6468], ["P", "1a", 0.28, 0.092, 0.4569], ["P", "1a", 0.3508, 0.4269, 0.2509], ["P", "1a", 0.443, 0.8462, 0.081], ["P", "1a", 0.5452, 0.1608, 0.9139], ["P", "1a", 0.6722, 0.5546, 0.7285], ["P", "1a", 0.7579, 0.9046, 0.5586], ["P", "1a", 0.8392, 0.2518, 0.3473], ["P", "1a", 0.9161, 0.6389, 0.1644]], "relaxed_in": "r²SCAN", "starting_structure": "a calculated one from the Open Quantum Materials Database"}, "values": {"host_band_gap_eV": 1.36, "stable_charges": [2, 1, 0], "further_charges_may_be_stable": true, "transition_levels": [{"charges": "+2/+1", "above_valence_band_eV": 1.28, "below_conduction_band_eV": 0.08, "kind": "shallow donor"}, {"charges": "+1/0", "above_valence_band_eV": 1.34, "below_conduction_band_eV": 0.02, "kind": "shallow donor"}]}, "ground_state": {"method": "r²SCAN", "program": "our DFT code", "energy_above_hull_meV_per_atom": 0, "magnetic_order": "none"}, "notes_on_the_results": {"notes": ["VASP then ran HSE06 on three of the defect's structures and on the perfect cell, with the atoms held. Those are the states that were stable in r²SCAN or might become so, and the hybrid hasn't tested any other charge. The valence-band top is the perfect cell's highest level, moved by r²SCAN's step from its k-point to the true top, and the gap of 1.4 eV is HSE06's by our DFT code.", "As the Fermi level rises through the gap, the defect's charge goes from +2 to +1, then 0. (+2/+1) is shallow: no deeper state of its electron was found, and a hydrogen-like model with a calculated band mass of 0.38 free-electron masses binds it by roughly 0.077 eV. (+1/0) is shallow: no deeper state of its electron was found, and a hydrogen-like model with a calculated band mass of 0.38 free-electron masses binds it by roughly 0.019 eV. No negative state was found to be stable in the gap.", "Counting from the valence-band top, the study from r²SCAN's energies, in the same gap, has (+2/+1) shallow, about 0.077 eV from the conduction-band bottom by a hydrogen-like model; (+1/0) shallow, about 0.019 eV from the conduction-band bottom by a hydrogen-like model.", "At a charge of +2, it has 3 P at 2.29 to 2.34 Å, and one Sr atom has moved 0.9 Å away from it.", "In HSE06 some of the charge is in a band at a charge of +1, so that state is left out.", "No run was made at a negative charge, since the search stops where PBEsol shows no level of the defect's own for more electrons, so such a state isn't ruled out.", "These further numbers aren't settled. A state at a charge of +1 isn't counted, since some of the charge is in a band. If it is counted, then by HSE06's own states, at +3, +2 and +1, (+2/+1) lies 0.10 eV below the conduction-band bottom. The energy of so spread an electron depends on the cell. At its one k-point, the perfect crystal's lowest empty level lies 0.36 eV above the conduction-band bottom, and the electron gains up to 0.12 eV by exchange with itself.", "The remaining notes are on the crystal's structure and ground state.", "At its size, the gap in r²SCAN is typically 20 to 40% too narrow, by our tests, and can be under half the real one."]}, "run_times": {"this_property": ["Our DFT code, r²SCAN single point (18 atoms, 36 k-points): 31 s on 4 vCPUs (AMD EPYC).", "Our DFT code, HSE06 single point with band energies (18 atoms, 45 k-points, bands at 5 k-points): 3.4 min on 32 vCPUs (AMD EPYC).", "Our DFT code, r²SCAN single point with band energies (18 atoms, 60 k-points, bands at 4 k-points): 13 s on 16 vCPUs (AMD EPYC).", "Our DFT code, r²SCAN DFPT Γ-point phonons, permittivity and Born charges with their ground state (18 atoms, 80 k-points, further k-points of its own for the field's response): 3.3 min on 16 vCPUs (AMD EPYC).", "pydefect, finite-size charge corrections, 20 runs: 2 to 3 s each on 4 vCPUs, summing to 49 s.", "Its runs, timed or not, include those on the perfect crystal, and the semilocal search for the defect's structures."]}}